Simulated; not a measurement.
{"formula": "CoAuF5", "space_group": "C2/c", "property": "altermagnetism and spin splitting", "method": {"name": "r²SCAN+U (U = 2.3 eV on Co)", "program": "dft", "known_error": "Its classing of a given order agreed with a second analysis for all 137 antiferromagnets in our tests, and r²SCAN overstated the largest splitting by 40% in the one metal that we set against photoemission (Yang et al., arXiv:2405.12575)."}, "notes": ["In the calculated order, spins are opposed in all of the Co–Co pairs at 3.82 Å and in none at 5.24 Å. The real crystal's pattern can be another.", "The remaining notes are on the crystal's structure and ground state.", "In our tests on five chlorides and bromides, the gap in r²SCAN with a U was up to 1.5 eV too narrow. We have tested no fluoride, whose gap may be several eV too narrow.", "r²SCAN+U can choose the wrong magnetic order, or give one to a crystal that really has none."], "values": {"is_altermagnet": true, "largest_spin_moment_within_a_sphere_μB": 2.6, "wave_type": "d", "mean_splitting_in_the_top_1_eV_of_filled_states_eV": 0.008, "mean_splitting_in_the_bottom_1_eV_of_empty_states_eV": 0.023, "largest_splitting_in_those_filled_states_eV": 0.039, "is_clearly_below_other_sorts_of_order": true, "best_other_order_less_best_altermagnet_meV_per_magnetic_atom": 1.2}, "structure": {"cell": {"a": 7.234, "b": 7.586, "c": 7.631, "beta": 109.59}, "sites": [["Co", "4a", 0, 0, 0], ["Au", "4b", 0, 0.5, 0], ["F", "4e", 0, 0.0536, 0.25], ["F", "8f", 0.0487, 0.2568, 0.9499], ["F", "8f", 0.2034, 0.4355, 0.3969]], "relaxed_in": "r²SCAN+U (U = 2.3 eV on Co)", "starting_structure": "a guess, made by putting other elements into another crystal's structure, and relaxing or resizing it with learned potentials"}, "ground_state": {"method": "r²SCAN+U", "program": "dft", "energy_above_hull_meV_per_atom": 17, "magnetic_order": "antiferromagnetic"}, "notes_on_the_results": {"notes": ["It is an altermagnet, of d-wave type. No translation or inversion takes one spin's atoms to the other's, but a twofold rotation does. So the two spins' bands are split, with a sign that changes across two surfaces through Γ. Of the orders that were searched, the best that isn't an altermagnet lies 1.2 meV per Co higher. That compares the best order of each sort on the structure and k-points of the search's rougher runs, and so leaves out what each gains by relaxing. An order that alternates from cell to cell is no altermagnet. For each of the 5 distinct ways to double the cell, the one that is most like this order was also run, with no atom moved from this order's own relaxed structure. The lowest of those, which alternates across the (010) planes, lies 1.3 meV per Co higher. The energy that is given for the best other order counts the lowest of the doubled cells too.", "The splittings leave out spin–orbit coupling, and are between each band and the same band of the other spin at its k-point. A mean splitting is over a mesh of 1,009 k-points that is skewed to keep off the planes where symmetry allows no splitting. The largest splitting found in the top 1 eV of the filled states is 0.039 eV, between −0.99 and −0.96 eV from the valence top, at a point near k = (0.3, 0.27, −0.34). Bands are paired in order of energy, which understates a splitting where they cross. Here k is in the reciprocal axes of the conventional cell."]}, "run_times": {"this_property": ["r²SCAN+U single point with band energies (14 atoms, 192 k-points, bands at 504 k-points, spin-polarised): 58 s on 16 vCPUs (AMD EPYC).", "r²SCAN+U single point, 6 runs (spin-polarised): from 12 s (14 atoms, 96 k-points) to 56 s (28 atoms, 48 k-points) on 16 vCPUs (AMD EPYC), summing to 2.8 min.", "Together these used 59 vCPU-minutes."]}}